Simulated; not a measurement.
{"compound": "Ti(C13H21)2H", "formula": "C26H43Ti", "g_per_mol": 403.5, "ligands_with_charges_guessed_from_their_bond_lengths": {"C13H21": "Cc1c(C)c(C)[c-](C(C)(C)C)c1C, bound by 5 C", "H": "[H-], bound by 1 H"}, "crystal": "The start is a measured structure (at 150 K, Pinkas et al., 2017, doi:10.1039/C7DT01545C; COD 7043161). Some of its sites were disordered, and only one of each was kept. As it's used here, it's in P-1 and is made of molecules, with 4 C26H43Ti in a primitive cell.", "method": "Plane-wave PAW DFT in VASP 6.6.1, at 520 eV, without spin–orbit coupling. rev-vdW-DF2 relaxed the crystal, with its cell and in its starting symmetry unless a mode at Γ proved clearly unstable, and the free molecule. r²SCAN-D4, r²SCAN+rVV10 and, in all but the dearest crystals, PBE0-D4 are single points on those structures. The compound is taken to stay this crystal and to evaporate whole: melting, other crystal forms, the loss of a ligand and decomposition weren't calculated, so a value doesn't show that it can be sublimed. Each molecule is in a cube that keeps it over 9 Å from its images, with a dipole correction. The crystal's k-mesh is 2×1×1 for its energies, in a primitive cell of 8.7×16.8×17.3 Å, and repeats over at least 10.5 Å for its relaxation. PBE0's exact exchange is cut off at 7 Å in both phases. No larger or smaller molecule was tried in the vapour. Its vibrations weren't calculated, so it has no vapour pressure, and the crystal's stability is untested.", "known_errors": ["In a check against measurements, rev-vdW-DF2 met our marks for enthalpies and temperatures, but missed our mark for changes between like compounds. They're mostly halides, carbonyls, cyclopentadienyls and β-diketonates, with no amide or alkoxide. Some vibrations, single points and gases' shapes were redone after its first scores.", "On 69 measured crystals the enthalpy's mean error was 13% in rev-vdW-DF2, 13% in r²SCAN-D4, 19% in r²SCAN+rVV10 and 11% in PBE0-D4, with biases of +8%, +3%, +17% and +3%. Part of that is the measurements', as two of one compound differ by 13% on average, in the 39 that have several. In rev-vdW-DF2 the change between 92 like pairs was off by 14 kJ/mol (81% of its mean size), with the right sign in 40 of the 53 changes of 10 kJ/mol or more.", "On 29, the kelvins at which a measured pressure is reached were off by 8%, 12%, 8% and 12%, in that order of methods, and the pressures by a mean 1.0, 1.6, 1.0 and 1.7 powers of ten. For the 16 metal-organics, hypothetical packings included, log10 of the calculated pressure over the measured one averaged +1.2, +1.9, +0.1 and +2.4, and 9 M(acac)3's entropies of sublimation were 12 to 20% too high, which r²SCAN+rVV10's high enthalpies offset.", "Hypothetical packings were off by 24% in 25 enthalpies and 15% in 6 temperatures, in rev-vdW-DF2. The worst temperature, ZrBr4's, was off by -44%.", "A second DFT program, our DFT code, repeated 44 early crystals' static energies on the same structures. It differed by a mean 1.5% in r²SCAN+rVV10, but was always lower in rev-vdW-DF2: by 4 to 7% for compounds with carbon, and by up to 18% for halides.", "In small crystals, 680 eV (six tested) or finer grids (five) moved the static energies by 0.6% at most. Another 3 Å on the least vacuum and the mesh's least repeat (eleven) moved them by up to 0.3%, or 2% in SbI3. A larger cell for the vibrations moved six crystals' entropies by up to 1.6%, and their lowest optical modes by up to 7%, but in 39 whose first cell had forces of over 0.04 eV/Å it moved the entropy by up to 6%, and in 17 of those a low mode by 10 to 58%. ", "For a random 30 early molecules of over 35 atoms, a longer search of the gas's shapes, from another seed, gained at most 0.6 kJ/mol (0.3% of the static energy). "], "spin": {"net_unpaired_electrons": "1", "about": "The lowest that was found in r²SCAN, for the molecule in its starting shape. It's held in both phases, with the crystal's molecules parallel.", "others_in_kJ_per_mol_above_it": {"3": 244}}, "sublimation": [{"change": "Ti(C13H21)2H, crystal → Ti(C13H21)2H, gas", "static_energy_kJ_per_mol": {"rev-vdW-DF2": 140.8, "r²SCAN-D4": 118.9, "r²SCAN+rVV10": 144.0, "PBE0-D4": 110.4, "range": "33.6 kJ/mol, 26% of their mean size"}, "enthalpy_at_298_K_kJ_per_mol_guessed_as_2RT_less": {"rev-vdW-DF2": 135.8, "r²SCAN-D4": 113.9, "r²SCAN+rVV10": 139.0, "PBE0-D4": 105.4, "range": "33.6 kJ/mol, 27% of their mean size"}}], "parts_of_the_first_static_energy_kJ_per_mol": {"parting_the_rigid_molecules_in_rev-vdW-DF2": 145.8, "their_relaxing_in_the_gas_in_rev-vdW-DF2": -5.0, "the_D4_term_of_r²SCAN-D4": 86.7, "the_D4_term_of_PBE0-D4": 134.3}, "in_rev-vdW-DF2": {"mean_bonds_Å": {"measured": {"Ti–C": 2.369}, "relaxed_crystal": {"Ti–C": 2.363}, "gas": {"Ti–C": 2.359}}, "crystal": {"density_g_per_cm3": 1.177, "short_contacts_between_molecules_Å": {"C···H": 2.51, "H···H": 2.08, "C···C": 3.49}, "space_group": "P-1", "hall_symbol": "-P 1", "cell_Å_and_degrees": [8.666, 16.759, 17.271, 65.302, 87.679, 88.12], "fractional_sites": "Ti 0.4867 0.1894 0.2441; Ti 0.1558 0.3288 0.7405; C 0.5827 0.0601 0.0489; C 0.7958 0.1399 0.0753; C 0.6771 0.0179 0.1966; C 0.5994 0.3523 0.2719; C 0.8039 0.2603 0.3652; C 0.5823 0.3089 0.4309; C 0.3379 0.3781 0.0979; C 0.1106 0.2214 0.1663; C 0.1590 0.0899 0.3751; C 0.4592 0.9691 0.3932; C 0.6579 0.3151 0.0520; C 0.2846 0.0493 0.1808; C 0.2525 0.2707 0.3619; C 0.7448 0.0691 0.4048; C 0.6404 0.0958 0.1113; C 0.6284 0.2778 0.3609; C 0.3821 0.2850 0.1153; C 0.2801 0.2129 0.1500; C 0.3228 0.1188 0.3667; C 0.4573 0.0639 0.3783; C 0.5286 0.2531 0.0968; C 0.3626 0.1359 0.1542; C 0.3688 0.2019 0.3622; C 0.5874 0.1117 0.3829; C 0.5179 0.1593 0.1219; C 0.5341 0.1979 0.3717; C 0.0744 0.5354 0.8649; C 0.0389 0.3717 0.9313; C 0.8572 0.4672 0.8252; C 0.0229 0.2986 0.5722; C 0.0789 0.1366 0.6131; C 0.8479 0.1870 0.6709; C 0.5267 0.4289 0.6815; C 0.2605 0.4895 0.5508; C 0.2138 0.1636 0.9431; C 0.4995 0.2110 0.8117; C 0.3940 0.3974 0.8636; C 0.9596 0.5218 0.6405; C 0.9243 0.1452 0.8538; C 0.3910 0.2363 0.6345; C 0.0289 0.4558 0.8479; C 0.0193 0.2055 0.6454; C 0.3594 0.4342 0.7049; C 0.2403 0.4666 0.6445; C 0.2060 0.1875 0.8493; C 0.3340 0.2118 0.7897; C 0.2961 0.4233 0.7864; C 0.1025 0.4783 0.6882; C 0.0741 0.1793 0.8062; C 0.2814 0.2206 0.7089; C 0.1357 0.4501 0.7773; C 0.1193 0.2007 0.7187; H 0.6715 0.0160 0.0396; H 0.4760 0.0225 0.0722; H 0.5603 0.1140 0.9864; H 0.8438 0.1658 0.1178; H 0.7865 0.1932 0.0110; H 0.8779 0.0900 0.0710; H 0.7197 0.0425 0.2418; H 0.7669 0.9751 0.1858; H 0.5767 0.9767 0.2264; H 0.6697 0.4096 0.2619; H 0.4780 0.3745 0.2627; H 0.6365 0.3302 0.2216; H 0.8454 0.2392 0.3155; H 0.8380 0.2103 0.4279; H 0.8616 0.3220 0.3545; H 0.6080 0.2570 0.4944; H 0.4588 0.3262 0.4311; H 0.6490 0.3674 0.4210; H 0.4350 0.4155 0.1045; H 0.2450 0.3803 0.1423; H 0.2948 0.4146 0.0327; H 0.0510 0.2523 0.1051; H 0.0855 0.2636 0.2002; H 0.0563 0.1577 0.2031; H 0.1464 0.0337 0.3585; H 0.0808 0.1428 0.3355; H 0.1158 0.0687 0.4418; H 0.5614 0.9523 0.3628; H 0.3565 0.9528 0.3674; H 0.4616 0.9254 0.4619; H 0.6278 0.3814 0.0471; H 0.7679 0.2954 0.0848; H 0.6776 0.3213 0.9862; H 0.3631 0.9923 0.2083; H 0.2314 0.0453 0.1254; H 0.1907 0.0414 0.2282; H 0.2972 0.3377 0.3340; H 0.2106 0.2572 0.4276; H 0.1499 0.2708 0.3261; H 0.7380 0.9987 0.4196; H 0.7878 0.0736 0.4620; H 0.8313 0.0978 0.3529; H 0.6883 0.1923 0.2311; H 0.0630 0.5972 0.8070; H 0.1945 0.5302 0.8853; H 0.9985 0.5405 0.9156; H 0.1562 0.3555 0.9554; H 0.9961 0.3155 0.9213; H 0.9651 0.3800 0.9811; H 0.8223 0.4148 0.8071; H 0.8313 0.5314 0.7730; H 0.7871 0.4627 0.8815; H 0.9752 0.3469 0.5955; H 0.1391 0.3192 0.5446; H 0.9493 0.3016 0.5202; H 0.0079 0.1393 0.5603; H 0.0713 0.0699 0.6648; H 0.1999 0.1467 0.5897; H 0.7965 0.2364 0.6911; H 0.8300 0.1213 0.7222; H 0.7856 0.1909 0.6149; H 0.5439 0.4053 0.6309; H 0.5965 0.3865 0.7355; H 0.5765 0.4954 0.6560; H 0.2884 0.5595 0.5134; H 0.1557 0.4774 0.5238; H 0.3549 0.4504 0.5382; H 0.1102 0.1848 0.9689; H 0.3140 0.1926 0.9582; H 0.2256 0.0916 0.9794; H 0.5150 0.2375 0.8595; H 0.5725 0.2487 0.7555; H 0.5458 0.1428 0.8389; H 0.5172 0.3974 0.8455; H 0.3693 0.3319 0.9145; H 0.3795 0.4445 0.8929; H 0.9391 0.5873 0.6403; H 0.8549 0.4832 0.6660; H 0.9752 0.5325 0.5735; H 0.9282 0.1422 0.9185; H 0.9048 0.0776 0.8609; H 0.8234 0.1857 0.8235; H 0.3345 0.2604 0.5730; H 0.4540 0.1751 0.6424; H 0.4794 0.2843 0.6290; H 0.9523 0.3334 0.7439"}, "gas": {"Ti(C13H21)2H": {"search": "The learned potential OrbMol-v2 relaxed 40 shaken starts, with any groups turned, and no other isomer tried. DFT relaxed the shape that it has in the crystal's start, and the potential's lowest. They ended within 0.3 kJ/mol.", "ligand_atoms_at_bonding_distance": "Ti has 10 C and 1 H", "dipole_D_in_r²SCAN": 1.79, "structure_Å": "Ti -0.051 0.106 -0.013; C -0.601 -3.529 3.010; C -2.388 -3.168 1.328; C -0.091 -3.524 0.531; C -2.086 2.067 -1.671; C -1.874 0.647 -3.676; C -0.723 2.841 -3.669; C -1.383 2.339 2.189; C 1.585 1.535 2.784; C 3.287 1.278 -0.069; C 2.741 -1.572 -1.269; C -3.035 -0.222 1.535; C 1.959 -1.524 2.390; C 1.033 3.242 -0.916; C 0.268 -1.441 -3.138; C -0.917 -2.860 1.653; C -1.105 1.635 -2.785; C -0.812 0.962 2.007; C 0.546 0.607 2.234; C 2.035 0.880 -0.790; C 1.815 -0.397 -1.390; C -1.543 -0.245 1.733; C 0.671 -0.811 2.087; C 1.011 1.773 -1.241; C 0.678 -0.300 -2.248; C -0.620 -1.358 1.777; C 0.161 1.041 -2.151; H -0.854 -4.602 2.970; H 0.459 -3.444 3.283; H -1.197 -3.068 3.814; H -2.676 -2.748 0.354; H -3.074 -2.794 2.101; H -2.513 -4.262 1.274; H -0.352 -3.070 -0.438; H -0.322 -4.602 0.490; H 0.993 -3.424 0.672; H -3.015 2.465 -2.115; H -1.675 2.840 -1.008; H -2.369 1.189 -1.061; H -2.247 -0.209 -3.095; H -1.261 0.277 -4.509; H -2.745 1.167 -4.107; H -0.045 2.521 -4.476; H -0.224 3.639 -3.106; H -1.628 3.268 -4.133; H -2.219 2.545 1.505; H -0.621 3.113 2.016; H -1.765 2.481 3.217; H 1.425 1.677 3.869; H 1.541 2.534 2.323; H 2.605 1.151 2.657; H 3.684 0.469 0.562; H 3.149 2.162 0.565; H 4.076 1.525 -0.803; H 2.207 -2.532 -1.315; H 3.294 -1.551 -0.319; H 3.491 -1.573 -2.081; H -3.377 0.810 1.368; H -3.368 -0.820 0.679; H -3.563 -0.588 2.433; H 2.053 -2.496 1.895; H 2.055 -1.701 3.477; H 2.829 -0.919 2.093; H 0.041 3.711 -0.914; H 1.653 3.799 -1.643; H 1.474 3.415 0.077; H 0.803 -2.355 -2.846; H 0.537 -1.234 -4.189; H -0.803 -1.665 -3.099; H -1.291 -0.875 -0.770"}}}, "run_times": ["r²SCAN single point on a molecule, to choose its spin, in VASP, 2 runs (70 atoms): 90 to 225 s each on 32 vCPUs (AMD EPYC).", "rev-vdW-DF2 relaxation of a crystal and its cell in VASP (280 atoms): 12,310 s on 32 vCPUs (Intel Xeon).", "single points on a crystal, up to r²SCAN+rVV10, in VASP (280 atoms): 1,565 s on 32 vCPUs (AMD EPYC).", "single points on a crystal, up to PBE0, in VASP (280 atoms): 6,288 s on 32 vCPUs (AMD EPYC).", "rev-vdW-DF2 single point on a molecule in its crystal's shape, in VASP, 2 runs (70 atoms): 181 to 185 s each on 32 vCPUs (AMD EPYC).", "a search of a molecule's shapes, with the learned potential OrbMol-v2 (70 atoms): 275 s on 8 vCPUs (Intel Xeon).", "rev-vdW-DF2 relaxation of a molecule in VASP, 2 runs (70 atoms): 865 to 1,067 s each on 32 vCPUs (AMD EPYC).", "single points on a molecule, up to r²SCAN+rVV10, in VASP (70 atoms): 581 s on 32 vCPUs (AMD EPYC).", "single points on a molecule, up to PBE0, in VASP (70 atoms): 402 s on 32 vCPUs (AMD EPYC)."]}